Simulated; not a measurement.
{"reaction": "[Fe(C₂H₇O₇P₂)(H₂O)₅]⁺ ⇌ [Fe(C₂H₆O₇P₂)(H₂O)₄] + H₂O + H⁺", "what": "Loss of a proton from Fe(II) with 1 × 1-hydroxyethane-1,1-diphosphonate, at a net charge of +1", "ligand": {"name": "1-hydroxyethane-1,1-diphosphonate", "as_a_neutral_molecule": "C₂H₈O₇P₂", "SMILES_without_its_movable_protons,_and_with_its_donors_numbered": "[O-:1]P([O-:2])(=[O:3])C(C)([O-:7])P([O-:4])([O-:5])=[O:6]"}, "about": "An equilibrium in water at 25 °C and infinite dilution, of the sort that decides what wet etches, cleans and polishes dissolve and keep in solution. A complex here has one central atom, and is given in its lowest form found, with whatever number of bound waters that has. Ions and ligands are crossed to fill series, so many of these species would really precipitate, polymerise or react further, or form too slowly to be seen, and none of that is considered.", "series": ["Loss of a proton from M(II) with 1 × 1-hydroxyethane-1,1-diphosphonate, at a net charge of +1", "Loss of a proton from Fe(II) with 1 × L, at a net charge of +1", "Loss of a proton from Fe(II) with n × 1-hydroxyethane-1,1-diphosphonate, at a net charge of +3 − 2n", "Loss of a proton from Fe(II) with 1 × 1-hydroxyethane-1,1-diphosphonate, at a net charge of q"], "method": {"solvent": "There are two models of the water, both inside a continuum. The fuller one gives each solute 12 explicit outer waters, beyond any that are bound to its centre. The other has no outer waters. The continuum has no hydrogen bonds, and hydrates small or highly charged ions too weakly, so without outer waters a reaction that neutralises charge is often too favourable by many powers of ten.", "structures": "The learned potential OrbMol-v2, with a cheap continuum and corrections from DFT, searched the number of bound waters, the donors, the protons' places, the shape and the conformation. The lowest forms were then relaxed in B3LYP-D4 by PySCF, in C-PCM water with SMD's radii, with def2-SVP on H to F, def2-TZVP on heavier atoms (less the main groups' f functions), and diffuse functions on N, chalcogens and halogens. They were ranked by their free energy in ωB97M-V, the main method, less 8 kJ/mol for each bound water, which is our estimate of its gain from outer waters. The lowest was given outer waters, as were any close second and any likely form with one or two more bound waters, which may last only among outer ones. The lowest of those was then taken, by that method and the potential's vibrations, or by DFT's own where those were in doubt. It's used in every method. The model with no outer waters uses the form from which that cluster was begun, which needn't be its own lowest. Except under its clusters, a species is described below as it is with no outer waters.", "outer_waters": "The learned potential searched about 250 arrangements of the outer waters on that form, and B3LYP-D4 relaxed the whole of the likeliest cluster in which the solute keeps its protons and ligands. Its vibrations are from one-sided differences of DFT's forces, less the potential's estimate of their anharmonic error. A solute X has the chemical potential of X(H₂O)₁₂, less that of (H₂O)₁₂ at a twelfth of the liquid's concentration. One minimum so stands for the liquid's many arrangements. Bound waters may come off as it relaxes, which leaves more than 12 outer ones, and those further ones are subtracted at water's own chemical potential. The solute's conformation isn't searched again among the waters, so it may keep an inner hydrogen bond that they would really open. A free ligand, or an ion with only water's ligands, usually has the mean of two or three independent searches. Any CCSD(T) value with outer waters is ωB97M-V's, plus what CCSD(T) changes in the reaction without them, in which each proton is for this counted as H₃O⁺ less H₂O. There is none if a species has another form among the waters.", "free_energies": "All methods share the terms for nuclear motion: a rigid rotor with B3LYP-D4's unscaled harmonic vibrations, from differences of its forces, with Grimme's free-rotor entropy for modes under about 100 cm⁻¹. Small imaginary wavenumbers, which waters' nearly free turns often give, count as real. The terms include the spin's multiplicity and the symmetry number, which for a complex and its clusters is that of its donors on the nearest ideal polyhedron, halved if it's chiral and its ligand isn't. A linear complex has the whole molecule's, if that is larger. Other forms, conformers and orbital degeneracy aren't counted. Solutes are at 1 mol/L, and water is the pure liquid.", "energies": "Final energies are single points by PySCF, in the def2-TZVPD basis with density fitting, in SMD's continuum of water at 25 °C, with SMD18's radii for Br and I and at least 2 Å for each metal. Elements past Kr have def2's scalar-relativistic core potentials, and there is no other relativity, no spin–orbit coupling and no counterpoise correction. The second continuum is C-PCM, with 1.2 times the van der Waals radii (1.32 Å for H, and at least 2.4 Å for metals) and no surface tensions. The values in a vacuum are on the same structures. There most ions with two or more negative charges don't bind their last electrons, which only the basis holds in. Open shells are unrestricted. Several fillings of the centre's open shell were tried where its levels lie close.", "water": "With outer waters, a water molecule's chemical potential is the step from (H₂O)₁₂ to (H₂O)₁₃, by the means of about 16 searches of each. Without them, it's that of one molecule in the continuum, at 55.34 mol/L.", "protons": "With outer waters, the proton's chemical potential is calculated, as the step from (H₂O)₁₂ to H⁺(H₂O)₁₂. Without them it isn't calculated: its hydration free energy is −1112.5 kJ/mol, which Tissandier and colleagues derived from measurements (as given by Kelly, Cramer and Truhlar, J. Phys. Chem. B 111, 408).", "properties": "Charges, spins and Wiberg's bond orders are of ωB97M-V's orbitals in SMD, in intrinsic atomic orbitals that are built on the free atoms' Hartree–Fock orbitals. The frontier levels are that calculation's too, where the lowest empty one is often a diffuse state, and the dipole is about the centre of mass.", "tests": "Of 464 species that were searched again with twice the starts, 13 came out over 14 kJ/mol lower with outer waters, which is 2.5 powers of ten in a constant, and 13 as much higher. The largest fall was 25 kJ/mol. Of 925 searches of outer waters on ions that had several, 1 ended over 25 kJ/mol above their middle one, or the lower of two. Such a stray is left out, but wouldn't be noticed in a complex with a ligand, which nearly always has only one. In 189 reactions with no outer waters, ωB97M-V/def2-QZVPPD was 2.9 kJ/mol from the main method on average (4.2% of their free energies' mean size). In 189 reactions with no outer waters, ωB97M-V by Psi4 was 0.9 kJ/mol from the main method on average (1.3% of their free energies' mean size).", "runs": "The runs below include those on rival forms, whose warnings needn't apply to the forms that are used."}, "results": [{"model": "with 12 outer waters", "equation": "[Fe(C₂H₇O₇P₂)(H₂O)₅]⁺ ⇌ [Fe(C₂H₆O₇P₂)(H₂O)₄] + H₂O + H⁺", "known_error": "Against 183 pKa values of complexes and oxoacids that were measured, or follow from measured constants, ωB97M-V's values with 12 outer waters were 1.6 powers of ten off on average (26% of their mean size), with a mean error of −0.3. The other methods' average misses were: PBE0-D3(BJ) 2.2, r²SCAN-D4 2.6, CCSD(T) 2.1 (on 81). Between like-charged cases that differ only in the ion or the ligand, the 1548 changes were off by 55% of their measured mean size, and 90% of the 1221 of a power of ten or more had the right sign. Within one oxidation state, the 563 changes were off by 80% of their measured mean size, and 85% of the 362 of a power of ten or more had the right sign. The check of ωB97M-V, whose marks were 2 powers of ten, 50% and 85%, was missed. For the 50 with this case's charges, the mean error was −0.1, with a standard deviation of 2.5. For the 4 with this ligand, the mean error was +0.4. Too few have this ion to give an error for those.", "scatter": "Independent searches of one solute's outer waters scatter by about 6 kJ/mol, which here is a standard deviation of about 1.4 in the value.", "pKa": {"ωB97M-V": 0.4, "PBE0-D3(BJ)": 0.3, "r²SCAN-D4": -0.8}, "agreement": "The 3 methods differ in sign, and span 1.2. They share the structures and the model of the water, whose errors aren't in that spread."}, {"model": "with no outer waters", "equation": "[Fe(C₂H₇O₇P₂)(H₂O)₅]⁺ ⇌ [Fe(C₂H₆O₇P₂)(H₂O)₄] + H₂O + H⁺", "known_error": "Against 184 pKa values of complexes and oxoacids that were measured, or follow from measured constants, ωB97M-V's values with no outer waters were 3.7 powers of ten off on average (61% of their mean size), with a mean error of −1.6. The other methods' average misses were: PBE0-D3(BJ) 3.7, r²SCAN-D4 3.6, LC-ωPBE-D3(BJ) 3.8, CCSD(T) 4.3 (on 98). Between like-charged cases that differ only in the ion or the ligand, the 1583 changes were off by 91% of their measured mean size, and 87% of the 1256 of a power of ten or more had the right sign. Within one oxidation state, the 564 changes were off by 118% of their measured mean size, and 85% of the 363 of a power of ten or more had the right sign. The check of ωB97M-V, whose marks were 2 powers of ten, 50% and 85%, was missed. For the 50 with this case's charges, the mean error was −2.6, with a standard deviation of 3.1. For the 4 with this ligand, the mean error was +0.4. Too few have this ion to give an error for those.", "pKa": {"ωB97M-V": -4.6, "PBE0-D3(BJ)": -1.3, "r²SCAN-D4": -2.6, "LC-ωPBE-D3(BJ)": -2.1}, "agreement": "The 4 methods agree in sign, and span 3.3, or 72% of ωB97M-V's value. They share the structures and the model of the water, whose errors aren't in that spread.", "in_another_continuum": {"ωB97M-V in C-PCM": -6.1}}], "free_energy's_parts_kJ_per_mol": {"ωB97M-V energy in a vacuum": 1041.0, "ωB97M-V SMD solvation": 128.8, "the protons' cited hydration": -1112.5, "B3LYP-D4 nuclear motion, with spin and symmetry": -83.6, "total with no outer waters": -26.3, "ωB97M-V change to the model with outer waters": 28.5, "total with 12 outer waters": 2.2}, "species": [{"species": "[Fe(C₂H₇O₇P₂)(H₂O)₅]⁺", "spin": "quintet", "spins_tried": ["quintet"], "ωB97M-V_⟨S²⟩": 6.006, "coordination_number": 6, "shape": "octahedral", "opposite_each_other": ["H₂O and H₂O", "H₂O and H₂O", "H₂O and phosphoryl O of C₂H₇O₇P₂"], "bonds_to_the_centre": [{"donor": "phosphoryl O of C₂H₇O₇P₂", "B3LYP-D4_lengths_Å": [2.034], "ωB97M-V_bond_orders": [0.23]}, {"donor": "H₂O", "B3LYP-D4_lengths_Å": [2.171, 2.173, 2.18, 2.184, 2.191], "ωB97M-V_bond_orders": [0.15, 0.15, 0.15, 0.15, 0.14]}], "ωB97M-V_charges_e": {"Fe": 1.43, "C₂H₇O₇P₂": -0.74, "H₂O, on average": 0.06}, "ωB97M-V_spin_on_the_centre": 3.79, "the_ligands'_movable_protons_are_on": {"phosphoryl O": 3, "alcohol O": 1}, "most_positive_proton": {"on": "O", "ωB97M-V_charge_e": 0.448, "B3LYP-D4_bond_length_Å": 0.974}, "ωB97M-V_levels_eV": {"highest filled": -8.704, "lowest empty": 0.44}, "ωB97M-V_dipole_D": 15.88, "ωB97M-V_SMD_solvation_energy_kJ_per_mol": -379.8, "B3LYP-D4_zero_point_energy_kJ_per_mol": 637.2, "symmetry_number": 4, "searched": {"relaxations by the learned potential": 308, "constitutions ranked by DFT": 32, "forms that DFT began to relax": 9}, "other_forms": [{"form": "[Fe(C₂H₇O₇P₂)(H₂O)₄]⁺", "spin": "quintet", "shape": "octahedral", "donors": {"phosphoryl O of C₂H₇O₇P₂": 2, "H₂O": 4}, "the_ligands'_movable_protons_are_on": {"phosphoryl O": 3, "alcohol O": 1}, "free_energy_above_it_with_no_outer_waters_kJ_per_mol": {"ωB97M-V": -10.6, "PBE0-D3(BJ)": -6.0, "r²SCAN-D4": -5.1, "LC-ωPBE-D3(BJ)": -12.3}}], "B3LYP-D4_harmonic_wavenumbers_cm⁻¹": "36 50 62 71 83 84 93 99 104 115 124 128 138 143 157 159 175 184 194 206 220 222 232 238 248 256 276 289 293 296 303 314 319 333 342 359 376 387 390 412 417 434 450 494 501 506 515 520 529 548 573 609 633 756 764 789 850 855 885 902 943 990 1004 1058 1071 1112 1147 1159 1181 1249 1329 1389 1434 1446 1574 1580 1587 1604 1660 3054 3062 3146 3153 3446 3493 3737 3744 3753 3757 3758 3762 3802 3809 3828 3830 3833", "B3LYP-D4_atoms_Å": "Fe 0.000 0.000 0.000; O 3.163 -0.556 1.698; P 3.065 -0.513 3.185; O 4.265 -1.251 3.905; O 3.170 0.920 3.827; C 1.469 -1.225 3.798; C 1.534 -1.439 5.311; O 1.264 -2.490 3.178; P 0.104 -0.042 3.332; O -0.355 -0.455 1.951; O 0.597 1.356 3.557; O -1.095 -0.294 4.360; H 0.588 -1.874 5.659; H 2.353 -2.129 5.557; H 1.702 -0.491 5.840; O 1.670 1.352 0.369; O 0.310 0.484 -2.093; O 1.490 -1.586 -0.189; O -1.393 1.690 0.076; O -1.580 -1.306 -0.723; H 4.594 -2.046 3.450; H 2.262 1.356 3.797; H 0.922 -2.353 2.278; H -1.618 -1.097 4.192; H 2.351 0.828 0.849; H 1.459 2.096 0.953; H 0.112 -0.228 -2.723; H 1.208 0.782 -2.312; H 2.169 -1.427 0.508; H 1.184 -2.498 -0.072; H -1.194 2.348 0.761; H -2.327 1.462 0.209; H -1.485 -2.254 -0.539; H -2.489 -1.083 -0.466", "forms_compared_with_outer_waters": {"about": "Each is from its own search, and as DFT left it. Their free energies are by ωB97M-V and the learned potential's vibrations, and are unsure by about 10 kJ/mol. ", "forms": [{"form": "[Fe(C₂H₇O₇P₂)(H₂O)₅]⁺", "spin": "quintet", "shape": "octahedral", "donors": {"phosphoryl O of C₂H₇O₇P₂": 1, "H₂O": 5}, "the_ligands'_movable_protons_are_on": {"phosphoryl O": 3, "alcohol O": 1}, "free_energy_kJ_per_mol": 0}, {"form": "[Fe(C₂H₇O₇P₂)(H₂O)₄]⁺", "spin": "quintet", "shape": "octahedral", "donors": {"phosphoryl O of C₂H₇O₇P₂": 2, "H₂O": 4}, "the_ligands'_movable_protons_are_on": {"phosphoryl O": 3, "alcohol O": 1}, "free_energy_kJ_per_mol": 11}]}, "its_clusters_with_outer_waters": [{"hydrogen_bonds_given_to_the_outer_waters": 9, "hydrogen_bonds_taken_from_them": 5, "ωB97M-V_charge_on_them_e": 0.48, "B3LYP-D4_bonds_to_the_centre_Å": {"phosphoryl O of C₂H₇O₇P₂": [2.006], "H₂O": [2.129, 2.195, 2.2, 2.209, 2.218]}, "ωB97M-V_chemical_potential_less_that_with_no_outer_waters_kJ_per_mol": -50.3}], "the_first_cluster's_B3LYP-D4_atoms_Å": "Fe 0.000 0.000 0.000; O 3.196 -0.375 2.072; P 2.968 -1.041 3.391; O 4.111 -2.022 3.797; O 2.900 -0.059 4.626; C 1.360 -1.960 3.409; C 1.272 -2.838 4.659; O 1.328 -2.822 2.274; P -0.045 -0.733 3.376; O -0.327 -0.374 1.943; O 0.336 0.402 4.301; O -1.323 -1.467 3.956; H 0.341 -3.420 4.629; H 2.123 -3.532 4.694; H 1.274 -2.230 5.574; O 1.642 1.348 0.637; O 0.425 0.605 -1.997; O 1.525 -1.591 -0.155; O -1.610 1.499 0.020; O -1.545 -1.473 -0.514; H 4.559 -2.560 3.034; H 1.969 0.315 4.694; H 1.376 -2.323 1.420; H -1.874 -1.914 3.225; H 2.260 0.748 1.119; H 1.336 1.955 1.347; H 0.214 -0.068 -2.711; H 1.347 0.867 -2.135; H 2.438 -1.266 -0.151; H 1.439 -2.192 -0.943; H -1.353 2.383 0.396; H -2.336 1.173 0.609; H -1.281 -2.411 -0.661; H -2.106 -1.248 -1.296; O -2.839 -0.852 -2.825; H -2.923 0.137 -2.765; H -3.714 -1.190 -3.066; O 5.169 -1.111 0.323; H 4.450 -0.760 0.901; H 4.777 -1.184 -0.560; O 1.037 -3.193 -2.256; H 1.693 -3.824 -2.588; H 0.334 -3.726 -1.805; O -2.615 -2.616 1.998; H -2.058 -3.426 1.940; H -2.384 -2.112 1.191; O -2.838 1.813 -2.410; H -2.224 2.263 -3.011; H -2.361 1.764 -1.544; O -0.995 -4.177 -0.829; H -1.738 -4.692 -1.177; H -0.876 -4.459 0.114; O 5.270 -3.290 1.919; H 4.723 -4.015 1.579; H 5.281 -2.603 1.201; O 0.811 2.729 2.918; H 0.615 1.934 3.474; H 1.461 3.250 3.413; O -0.686 -4.580 1.827; H -0.573 -5.426 2.286; H 0.078 -4.008 2.090; O -0.971 3.851 1.172; H -0.463 4.447 0.601; H -0.329 3.535 1.852; O -0.247 -1.244 -3.773; H -1.203 -1.263 -3.545; H 0.155 -2.023 -3.326; O -3.512 0.599 1.753; H -4.235 0.093 1.349; H -3.041 -0.047 2.304"}, {"species": "[Fe(C₂H₆O₇P₂)(H₂O)₄]", "spin": "quintet", "spins_tried": ["quintet"], "ωB97M-V_⟨S²⟩": 6.005, "coordination_number": 6, "shape": "octahedral", "opposite_each_other": ["H₂O and H₂O", "H₂O and phosphoryl O of C₂H₆O₇P₂", "H₂O and phosphoryl O of C₂H₆O₇P₂"], "bonds_to_the_centre": [{"donor": "phosphoryl O of C₂H₆O₇P₂", "B3LYP-D4_lengths_Å": [2.065, 2.177], "ωB97M-V_bond_orders": [0.22, 0.16]}, {"donor": "H₂O", "B3LYP-D4_lengths_Å": [2.157, 2.16, 2.192, 2.231], "ωB97M-V_bond_orders": [0.16, 0.15, 0.15, 0.14]}], "ωB97M-V_charges_e": {"Fe": 1.42, "C₂H₆O₇P₂": -1.61, "H₂O, on average": 0.05}, "ωB97M-V_spin_on_the_centre": 3.79, "the_ligands'_movable_protons_are_on": {"phosphoryl O": 2, "alcohol O": 1}, "most_positive_proton": {"on": "O", "ωB97M-V_charge_e": 0.436, "B3LYP-D4_bond_length_Å": 0.971}, "ωB97M-V_levels_eV": {"highest filled": -8.407, "lowest empty": 0.544}, "ωB97M-V_dipole_D": 16.71, "ωB97M-V_SMD_solvation_energy_kJ_per_mol": -220.2, "B3LYP-D4_zero_point_energy_kJ_per_mol": 539.1, "symmetry_number": 2, "searched": {"relaxations by the learned potential": 924, "constitutions ranked by DFT": 91, "forms that DFT began to relax": 12}, "other_forms": [{"form": "[Fe(C₂H₆O₇P₂)(H₂O)₃]", "spin": "quintet", "shape": "octahedral", "donors": {"phosphoryl O of C₂H₆O₇P₂": 2, "alcohol OH of C₂H₆O₇P₂": 1, "H₂O": 3}, "the_ligands'_movable_protons_are_on": {"phosphoryl O": 2, "alcohol O, bound to the centre": 1}, "free_energy_above_it_with_no_outer_waters_kJ_per_mol": {"ωB97M-V": 4.9, "PBE0-D3(BJ)": 5.3, "r²SCAN-D4": 8.6, "LC-ωPBE-D3(BJ)": 0.1}}, {"form": "[Fe(C₂H₆O₇P₂)(H₂O)₅]", "spin": "quintet", "shape": "octahedral", "donors": {"phosphoryl O of C₂H₆O₇P₂": 1, "H₂O": 5}, "the_ligands'_movable_protons_are_on": {"phosphoryl O": 2, "alcohol O": 1}, "free_energy_above_it_with_no_outer_waters_kJ_per_mol": {"ωB97M-V": 21.4, "PBE0-D3(BJ)": 17.6, "r²SCAN-D4": 16.8, "LC-ωPBE-D3(BJ)": 22.4}}], "B3LYP-D4_harmonic_wavenumbers_cm⁻¹": "39 44 60 67 89 100 105 108 122 137 142 149 154 168 187 198 203 217 230 246 251 263 272 280 284 296 302 320 322 326 337 341 357 377 386 416 448 450 475 493 500 518 523 527 532 538 625 786 830 831 853 870 926 982 985 1023 1056 1079 1115 1133 1162 1168 1327 1385 1435 1448 1573 1575 1576 1591 3044 3130 3147 3317 3319 3677 3735 3746 3748 3758 3807 3812 3825 3836", "B3LYP-D4_atoms_Å": "Fe 0.000 0.000 0.000; O 1.537 -1.273 -0.869; P 2.208 -2.292 0.027; O 3.087 -3.295 -0.866; O 1.325 -3.147 0.893; C 3.379 -1.405 1.172; C 4.816 -1.376 0.655; O 3.363 -2.075 2.442; P 2.756 0.322 1.447; O 1.242 0.260 1.629; O 3.428 0.745 2.844; O 3.250 1.286 0.410; H 4.866 -0.918 -0.342; H 5.454 -0.794 1.337; H 5.210 -2.400 0.595; O -1.148 -0.363 -1.790; O -0.942 -1.702 1.010; O 0.960 1.778 -0.947; O -1.566 1.282 0.756; H 1.050 1.685 -1.907; H -2.410 0.880 1.017; H -0.235 -2.398 1.024; H -1.538 0.416 -2.219; H 2.517 -2.552 2.518; H 3.250 0.117 3.567; H -0.673 -0.838 -2.491; H -1.704 -2.095 0.558; H 3.594 -2.872 -1.581; H -1.795 2.082 0.258; H 1.884 1.734 -0.587", "forms_compared_with_outer_waters": {"about": "Each is from its own search, and as DFT left it. Their free energies are by ωB97M-V and the learned potential's vibrations, and are unsure by about 10 kJ/mol. ", "forms": [{"form": "[Fe(C₂H₆O₇P₂)(H₂O)₄]", "spin": "quintet", "shape": "octahedral", "donors": {"phosphoryl O of C₂H₆O₇P₂": 2, "H₂O": 4}, "the_ligands'_movable_protons_are_on": {"phosphoryl O": 2, "alcohol O": 1}, "free_energy_kJ_per_mol": 0}, {"form": "[Fe(C₂H₆O₇P₂)(H₂O)₅]", "spin": "quintet", "shape": "octahedral", "donors": {"phosphoryl O of C₂H₆O₇P₂": 1, "H₂O": 5}, "the_ligands'_movable_protons_are_on": {"phosphoryl O": 2, "alcohol O": 1}, "free_energy_kJ_per_mol": 33}]}, "its_clusters_with_outer_waters": [{"hydrogen_bonds_given_to_the_outer_waters": 5, "hydrogen_bonds_taken_from_them": 6, "ωB97M-V_charge_on_them_e": 0.13, "B3LYP-D4_bonds_to_the_centre_Å": {"phosphoryl O of C₂H₆O₇P₂": [2.069, 2.195], "H₂O": [2.131, 2.18, 2.197, 2.274]}, "ωB97M-V_chemical_potential_less_that_with_no_outer_waters_kJ_per_mol": -37.9}], "the_first_cluster's_B3LYP-D4_atoms_Å": "Fe 0.000 0.000 0.000; O 1.620 -1.257 -0.784; P 2.518 -2.007 0.207; O 3.368 -3.086 -0.572; O 1.801 -2.692 1.341; C 3.721 -0.785 0.907; C 4.872 -0.517 -0.061; O 4.299 -1.341 2.092; P 2.825 0.814 1.298; O 1.338 0.490 1.500; O 3.445 1.331 2.648; O 3.070 1.848 0.229; H 4.499 -0.212 -1.045; H 5.524 0.278 0.329; H 5.466 -1.434 -0.180; O -1.300 -0.225 -1.674; O -0.790 -1.796 0.989; O 0.770 1.807 -1.146; O -1.562 1.204 0.927; H 0.973 1.546 -2.058; H -2.432 0.785 1.013; H 0.042 -2.258 1.243; H -1.968 0.477 -1.705; H 3.602 -1.676 2.677; H 3.290 0.766 3.498; H -0.848 -0.215 -2.561; H -1.204 -2.399 0.319; H 3.674 -2.837 -1.519; H -1.701 2.046 0.423; H 1.651 1.976 -0.719; O 1.320 -2.009 3.984; H 1.485 -2.256 3.046; H 0.620 -1.325 3.934; O -0.184 0.370 3.735; H -1.091 0.521 3.430; H 0.380 0.505 2.934; O -1.734 -3.493 -0.936; H -1.062 -3.297 -1.634; H -2.580 -3.209 -1.312; O 0.332 -2.862 -2.654; H 0.830 -2.349 -1.973; H 0.079 -2.172 -3.300; O 2.600 -0.152 -3.067; H 2.283 -0.464 -2.185; H 3.110 0.673 -2.881; O 4.071 -2.519 -2.988; H 3.495 -3.154 -3.480; H 3.654 -1.638 -3.138; O 2.222 -4.216 -4.116; H 2.313 -5.125 -3.790; H 1.498 -3.817 -3.573; O -1.386 3.431 -0.597; H -0.576 2.988 -0.941; H -1.981 3.504 -1.359; O 4.056 2.073 -2.312; H 3.699 2.918 -2.624; H 3.784 2.016 -1.365; O 3.061 -0.005 4.799; H 2.427 0.565 5.296; H 2.520 -0.791 4.537; O 0.064 -0.382 -3.973; H 1.014 -0.160 -3.794; H -0.182 0.058 -4.800; O 1.027 1.523 5.892; H 0.482 1.221 5.125; H 1.155 2.474 5.754"}], "run_times": ["a search by a learned potential (OrbMol-v2, with a cheap continuum), with single points and forces by B3LYP-D4 in C-PCM water in PySCF, 3 runs (33 to 34 atoms): 2,318 to 2,590 s each on 16 vCPUs (AMD EPYC, Intel Xeon).", "relaxation of the likeliest forms by B3LYP-D4 in C-PCM water, in PySCF, 4 runs (27 to 34 atoms): 499 to 3,548 s each on 16 vCPUs (AMD EPYC).", "a search by a learned potential (OrbMol-v2, with a cheap continuum), with single points by B3LYP-D4 in C-PCM water in PySCF (3 atoms): 18 s on 8 vCPUs (AMD EPYC).", "relaxation of the likeliest forms by B3LYP-D4 in C-PCM water, in PySCF (3 atoms): 17 s on 4 vCPUs (AMD EPYC).", "vibrations by B3LYP-D4 in C-PCM water, in PySCF (3 atoms): 5 s on 4 vCPUs (AMD EPYC).", "def2-TZVPD single points in PySCF, in four functionals in SMD water, and in ωB97M-V also in C-PCM and a vacuum (3 atoms): 11 s on 4 vCPUs (AMD EPYC).", "def2-TZVPD single points in PySCF, in four functionals in SMD water, and in ωB97M-V also in C-PCM and a vacuum, 11 runs (27 to 34 atoms): 1,092 to 2,556 s each on 8 vCPUs (AMD EPYC).", "vibrations by B3LYP-D4 in C-PCM water, in PySCF, 8 runs (27 to 34 atoms): 961 to 2,086 s each on 32 vCPUs (AMD EPYC, Intel Xeon).", "a search of outer waters by a learned potential (OrbMol-v2, with a cheap continuum), 4 runs (66 to 70 atoms): 1,528 to 1,869 s each on 32 vCPUs (AMD EPYC).", "relaxation with outer waters by B3LYP-D4 in C-PCM water, in PySCF, 4 runs (66 to 70 atoms): 4,041 to 5,389 s each on 32 vCPUs (AMD EPYC, Intel Xeon).", "def2-TZVPD single points in PySCF, in three functionals in SMD water, 4 runs (66 to 70 atoms): 1,511 to 1,784 s each on 60 vCPUs (AMD EPYC, Intel Xeon).", "vibrations with outer waters by B3LYP-D4 in C-PCM water, in PySCF, 16 runs (66 to 70 atoms): 2,818 to 5,148 s each on 32 vCPUs (AMD EPYC, Intel Xeon).", "a search by a learned potential (OrbMol-v2, with a cheap continuum), with single points by B3LYP-D4 in C-PCM water in PySCF (33 atoms): 1,242 s on 16 vCPUs (AMD EPYC)."]}